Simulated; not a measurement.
{"series": "Wet etching by water, with 1 further water molecule: Si–NHSiH₃, with NH₂ or OH on the centre", "what_changes": "the number of OH groups on the centre", "about": "These values are gathered from the members' own records, and the series may have further members that aren't given here. A pair of members is compared in the methods that have both. The methods disagree on it if two put it in opposite orders, each by more than any stated margin, and it's otherwise too close to tell if one is within that margin. Signs are counted likewise. A percentage is null where the mean size is within the margin. Agreement between methods doesn't show that they're right.", "quantities": [{"quantity": "the free-energy barrier at 25 °C, in kJ/mol, as the largest rise from the separate reactants, their complex or an intermediate", "methods_and_checks": ["Each cluster is a free molecule, whose name gives the bond that breaks after a dash, or as atoms 1 and 2 of its SMILES, and one step's rate isn't a film's etch rate. The functionals' values are def2-TZVPD single points by PySCF 2.15.1, in SMD water unless another continuum is named, on B3LYP-D4's structures, which a learned potential proposed, and with B3LYP-D4's vibrations. Any CCSD(T) is Psi4 1.11's DLPNO, with MP2's correction to the basis limit and ωB97M-V's solvation. The separate reactants are the cluster alone, and the etchant with its waters, each at 1 mol/L but for water, which is pure. Every method's barrier is along the path whose top is the lowest found by ωB97M-V, though it may start from a minimum beside that path, and every method's highest free energy is on that same path, which needn't be the lowest by the other methods. These calculations missed their check against measurements. ωB97M-V's barriers are 13 kJ/mol (17%) off on average for molecules in water, and order 49 of 53 clearly different pairs rightly, but its differences are about as far off as the measured ones are large. Against films' etch rates it's 27 kJ/mol (30%) off for Si, Ge and their compounds, and 44 (54%) too low for metals' oxides. It orders only 24 of 35 clear pairs of films rightly, and wrongly makes nitride faster than silica in dilute HF, and Ge slower than Si in H₂O₂."], "members": [{"member": "Si(NH₂)₂(OH)–NHSiH₃", "note": "Associative.", "ωB97M-V": 74.0, "PBE0-D3(BJ)": 66.8, "r²SCAN-D4": 56.5, "LC-ωPBE-D3(BJ)": 70.8, "CCSD(T)": 82.9, "ωB97M-V in C-PCM": 80.7}, {"member": "Si(OH)₃–NHSiH₃", "note": "Associative.", "ωB97M-V": 98.7, "PBE0-D3(BJ)": 91.6, "r²SCAN-D4": 80.8, "LC-ωPBE-D3(BJ)": 95.8, "CCSD(T)": 109.0, "ωB97M-V in C-PCM": 102.5}], "agreement": {"margin": 4.0, "all methods": {"on_each_member's_sign": {"agree": 2, "disagree": 0}, "on_each_pair's_order": {"agree": 1, "disagree": 0}}, "PBE0-D3(BJ) against ωB97M-V": {"on_each_member's_sign": {"agree": 2, "disagree": 0}, "on_each_pair's_order": {"agree": 1, "disagree": 0}, "mean_difference": -7.15, "mean_absolute_difference_as_percent_of_the_mean_size": 8.3, "mean_absolute_difference_in_changes_between_members_as_percent_of_their_mean_size": 0.4}, "r²SCAN-D4 against ωB97M-V": {"on_each_member's_sign": {"agree": 2, "disagree": 0}, "on_each_pair's_order": {"agree": 1, "disagree": 0}, "mean_difference": -17.7, "mean_absolute_difference_as_percent_of_the_mean_size": 20.5, "mean_absolute_difference_in_changes_between_members_as_percent_of_their_mean_size": 1.6}, "LC-ωPBE-D3(BJ) against ωB97M-V": {"on_each_member's_sign": {"agree": 2, "disagree": 0}, "on_each_pair's_order": {"agree": 1, "disagree": 0}, "mean_difference": -3.05, "mean_absolute_difference_as_percent_of_the_mean_size": 3.5, "mean_absolute_difference_in_changes_between_members_as_percent_of_their_mean_size": 1.2}, "CCSD(T) against ωB97M-V": {"on_each_member's_sign": {"agree": 2, "disagree": 0}, "on_each_pair's_order": {"agree": 1, "disagree": 0}, "mean_difference": 9.6, "mean_absolute_difference_as_percent_of_the_mean_size": 11.1, "mean_absolute_difference_in_changes_between_members_as_percent_of_their_mean_size": 5.7}, "ωB97M-V in C-PCM against ωB97M-V": {"on_each_member's_sign": {"agree": 2, "disagree": 0}, "on_each_pair's_order": {"agree": 1, "disagree": 0}, "mean_difference": 5.25, "mean_absolute_difference_as_percent_of_the_mean_size": 6.1, "mean_absolute_difference_in_changes_between_members_as_percent_of_their_mean_size": 11.7}}}, {"quantity": "the path's highest free energy above the separate reactants at 25 °C, in kJ/mol", "methods_and_checks": ["Each cluster is a free molecule, whose name gives the bond that breaks after a dash, or as atoms 1 and 2 of its SMILES, and one step's rate isn't a film's etch rate. The functionals' values are def2-TZVPD single points by PySCF 2.15.1, in SMD water unless another continuum is named, on B3LYP-D4's structures, which a learned potential proposed, and with B3LYP-D4's vibrations. Any CCSD(T) is Psi4 1.11's DLPNO, with MP2's correction to the basis limit and ωB97M-V's solvation. The separate reactants are the cluster alone, and the etchant with its waters, each at 1 mol/L but for water, which is pure. Every method's barrier is along the path whose top is the lowest found by ωB97M-V, though it may start from a minimum beside that path, and every method's highest free energy is on that same path, which needn't be the lowest by the other methods. These calculations missed their check against measurements. ωB97M-V's barriers are 13 kJ/mol (17%) off on average for molecules in water, and order 49 of 53 clearly different pairs rightly, but its differences are about as far off as the measured ones are large. Against films' etch rates it's 27 kJ/mol (30%) off for Si, Ge and their compounds, and 44 (54%) too low for metals' oxides. It orders only 24 of 35 clear pairs of films rightly, and wrongly makes nitride faster than silica in dilute HF, and Ge slower than Si in H₂O₂."], "members": [{"member": "Si(NH₂)₂(OH)–NHSiH₃", "ωB97M-V": 74.0, "PBE0-D3(BJ)": 66.8, "r²SCAN-D4": 56.5, "LC-ωPBE-D3(BJ)": 70.8, "CCSD(T)": 82.9, "ωB97M-V in C-PCM": 80.7}, {"member": "Si(OH)₃–NHSiH₃", "ωB97M-V": 98.7, "PBE0-D3(BJ)": 91.6, "r²SCAN-D4": 80.8, "LC-ωPBE-D3(BJ)": 95.8, "CCSD(T)": 109.0, "ωB97M-V in C-PCM": 102.5}], "agreement": {"margin": 4.0, "all methods": {"on_each_member's_sign": {"agree": 2, "disagree": 0}, "on_each_pair's_order": {"agree": 1, "disagree": 0}}, "PBE0-D3(BJ) against ωB97M-V": {"on_each_member's_sign": {"agree": 2, "disagree": 0}, "on_each_pair's_order": {"agree": 1, "disagree": 0}, "mean_difference": -7.15, "mean_absolute_difference_as_percent_of_the_mean_size": 8.3, "mean_absolute_difference_in_changes_between_members_as_percent_of_their_mean_size": 0.4}, "r²SCAN-D4 against ωB97M-V": {"on_each_member's_sign": {"agree": 2, "disagree": 0}, "on_each_pair's_order": {"agree": 1, "disagree": 0}, "mean_difference": -17.7, "mean_absolute_difference_as_percent_of_the_mean_size": 20.5, "mean_absolute_difference_in_changes_between_members_as_percent_of_their_mean_size": 1.6}, "LC-ωPBE-D3(BJ) against ωB97M-V": {"on_each_member's_sign": {"agree": 2, "disagree": 0}, "on_each_pair's_order": {"agree": 1, "disagree": 0}, "mean_difference": -3.05, "mean_absolute_difference_as_percent_of_the_mean_size": 3.5, "mean_absolute_difference_in_changes_between_members_as_percent_of_their_mean_size": 1.2}, "CCSD(T) against ωB97M-V": {"on_each_member's_sign": {"agree": 2, "disagree": 0}, "on_each_pair's_order": {"agree": 1, "disagree": 0}, "mean_difference": 9.6, "mean_absolute_difference_as_percent_of_the_mean_size": 11.1, "mean_absolute_difference_in_changes_between_members_as_percent_of_their_mean_size": 5.7}, "ωB97M-V in C-PCM against ωB97M-V": {"on_each_member's_sign": {"agree": 2, "disagree": 0}, "on_each_pair's_order": {"agree": 1, "disagree": 0}, "mean_difference": 5.25, "mean_absolute_difference_as_percent_of_the_mean_size": 6.1, "mean_absolute_difference_in_changes_between_members_as_percent_of_their_mean_size": 11.7}}}, {"quantity": "the free energy of the whole reaction with the neutral reagent, between separate molecules with no explicit water at 25 °C, in kJ/mol", "methods_and_checks": ["Each cluster is a free molecule, whose name gives the bond that breaks after a dash, or as atoms 1 and 2 of its SMILES, and one step's rate isn't a film's etch rate. The functionals' values are def2-TZVPD single points by PySCF 2.15.1, in SMD water unless another continuum is named, on B3LYP-D4's structures, which a learned potential proposed, and with B3LYP-D4's vibrations. Any CCSD(T) is Psi4 1.11's DLPNO, with MP2's correction to the basis limit and ωB97M-V's solvation. The separate reactants are the cluster alone, and the etchant with its waters, each at 1 mol/L but for water, which is pure.", "Against eight measured equilibria, ωB97M-V's net reactions are 28 kJ/mol (109%) too favourable for the four in which HF replaces a borate's OH, and 6 (47%) off on average for the rest."], "members": [{"member": "Si(NH₂)₂(OH)–NHSiH₃", "ωB97M-V": -39.7, "PBE0-D3(BJ)": -37.1, "r²SCAN-D4": -42.0, "LC-ωPBE-D3(BJ)": -36.2, "CCSD(T)": -38.1, "ωB97M-V in C-PCM": -42.7}, {"member": "Si(OH)₃–NHSiH₃", "ωB97M-V": -37.4, "PBE0-D3(BJ)": -35.2, "r²SCAN-D4": -40.4, "LC-ωPBE-D3(BJ)": -33.6, "CCSD(T)": -36.3, "ωB97M-V in C-PCM": -41.5}], "agreement": {"margin": 4.0, "all methods": {"on_each_member's_sign": {"agree": 2, "disagree": 0}, "on_each_pair's_order": {"agree": 0, "disagree": 0, "too_close_to_tell": 1}}, "PBE0-D3(BJ) against ωB97M-V": {"on_each_member's_sign": {"agree": 2, "disagree": 0}, "on_each_pair's_order": {"agree": 0, "disagree": 0, "too_close_to_tell": 1}, "mean_difference": 2.4, "mean_absolute_difference_as_percent_of_the_mean_size": 6.2, "mean_absolute_difference_in_changes_between_members_as_percent_of_their_mean_size": null}, "r²SCAN-D4 against ωB97M-V": {"on_each_member's_sign": {"agree": 2, "disagree": 0}, "on_each_pair's_order": {"agree": 0, "disagree": 0, "too_close_to_tell": 1}, "mean_difference": -2.65, "mean_absolute_difference_as_percent_of_the_mean_size": 6.9, "mean_absolute_difference_in_changes_between_members_as_percent_of_their_mean_size": null}, "LC-ωPBE-D3(BJ) against ωB97M-V": {"on_each_member's_sign": {"agree": 2, "disagree": 0}, "on_each_pair's_order": {"agree": 0, "disagree": 0, "too_close_to_tell": 1}, "mean_difference": 3.65, "mean_absolute_difference_as_percent_of_the_mean_size": 9.5, "mean_absolute_difference_in_changes_between_members_as_percent_of_their_mean_size": null}, "CCSD(T) against ωB97M-V": {"on_each_member's_sign": {"agree": 2, "disagree": 0}, "on_each_pair's_order": {"agree": 0, "disagree": 0, "too_close_to_tell": 1}, "mean_difference": 1.35, "mean_absolute_difference_as_percent_of_the_mean_size": 3.5, "mean_absolute_difference_in_changes_between_members_as_percent_of_their_mean_size": null}, "ωB97M-V in C-PCM against ωB97M-V": {"on_each_member's_sign": {"agree": 2, "disagree": 0}, "on_each_pair's_order": {"agree": 0, "disagree": 0, "too_close_to_tell": 1}, "mean_difference": -3.55, "mean_absolute_difference_as_percent_of_the_mean_size": 9.2, "mean_absolute_difference_in_changes_between_members_as_percent_of_their_mean_size": null}}}]}